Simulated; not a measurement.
{"formula": "Y5BiSb4", "space_group": "R-3m", "property": "Mössbauer parameters", "of": {"nucleus": "121Sb"}, "method": {"name": "r²SCAN+rVV10", "program": "dft", "known_error": "In our tests its isomer shifts missed 16 measured ones by 0.5 mm/s on average, and its quadrupole couplings missed 83 measured ones of various elements, three of them Sb's, by 10% in the median."}, "notes": ["The parameters are for atoms at rest. Velocities are for the γ ray of 37.13 keV. The coupling is eQVzz, for the ground level's tabulated quadrupole moment Q of −543 mb (Stone, IAEA, INDC(NDS)-0833, 2021). A site's number counts its element's sites in the structure's order.", "The isomer shift is against InSb, from the density at the nucleus by a straight line that is fitted to the measured shifts of 16 sites. In our tests that line put InSb itself at +0.47 mm/s, and not at zero. How well it ranks similar crystals hasn't been tested.", "Spin–orbit coupling is left out, which can move the gradients at and beside Bi and Sb. In our tests it moved some heavy elements' by next to nothing, and Bi's in Bi₂Se₃ by over half."], "caution": "Some of these results are doubtful; see the notes after them.", "values": {"sites": {"Sb1": {"isomer_shift_mm_per_s": 1.48, "quadrupole_coupling_mm_per_s": 0.09, "Vzz_1e21_V_per_m2": -0.21, "asymmetry": 0, "Vzz_axis": "along c"}, "Sb2": {"isomer_shift_mm_per_s": 1.48, "quadrupole_coupling_mm_per_s": 0.03, "Vzz_1e21_V_per_m2": -0.067, "asymmetry": 0, "Vzz_axis": "along c"}}, "mean_isomer_shift_mm_per_s": 1.48}, "structure": {"cell": {"a": 4.387, "c": 53.75}, "sites": [["Y", "3a", 0, 0, 0], ["Y", "6c", 0, 0, 0.2011], ["Y", "6c", 0, 0, 0.3994], ["Bi", "3b", 0, 0, 0.5], ["Sb", "6c", 0, 0, 0.0994], ["Sb", "6c", 0, 0, 0.3002]], "relaxed_in": "r²SCAN+rVV10", "starting_structure": "a guess, made by putting other elements into another crystal's structure, and relaxing or resizing it with learned potentials"}, "ground_state": {"method": "r²SCAN+rVV10", "program": "dft", "energy_above_hull_meV_per_atom": 0, "magnetic_order": "none"}, "notes_on_the_results": {"notes": ["At Sb1, a coarser mesh of k-points changes the quadrupole coupling by 0.01 mm/s.", "By Löwdin's projections, Sb1's valence shell holds 1.53 s and 4.02 p electrons, of which the p orbital along the axis of Vzz holds 1.34 electrons, and the two across it 1.34 each on average; Sb2's valence shell holds 1.53 s and 4.02 p electrons, of which the p orbital along the axis of Vzz holds 1.34 electrons, and the two across it 1.34 each on average. These counts move charge from anions to cations, so they compare only between sites with like neighbours, and to about 0.03 electron. In our tests an imbalance of under 0.2 electron followed the gradient poorly. In a few test crystals an s electron was worth about −19 mm/s of shift, and a p electron +1."]}, "run_times": {"this_property": ["r²SCAN+rVV10 single point with electric field gradients, 2 runs (10 atoms): 10 s (675 k-points) and 22 s (1,600 k-points) on 16 vCPUs (AMD EPYC).", "r²SCAN+rVV10 single point (10 atoms, 361 k-points): 10 s on 16 vCPUs (AMD EPYC).", "Together these used 11 vCPU-minutes."]}}